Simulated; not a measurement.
{"formula": "Cd4Te2SeS", "space_group": "I-42m", "property": "point defect", "of": {"defect": "F on Te's site"}, "method": {"name": "r²SCAN+rVV10 supercell at one k-point, searched from several starting structures in PBEsol, corrected for its size, and set against HSE06's band edges", "program": "VASP 6.6.1, with our DFT code for the band edges and the permittivity, and pydefect 0.10.1 for the correction", "known_error": "Twenty donors' levels were 0.15 eV from measured ones on average, but the seven deeper than 0.1 eV were 0.4 off and the worst 1.4; formation energies were 0.5 eV off for Schottky and Frenkel pairs, nearly all in halides, and a like calculation of neutral oxygen vacancies was 0.8 eV off."}, "notes": ["Charges from +1 to −1 were calculated, in a supercell of 48 atoms whose images lie 11.7 Å apart. There, at one mean-value k-point, away from Γ, VASP relaxed ten defect structures with PBEsol, and then, with r²SCAN+rVV10, the best at each charge that the defect held. A relaxation stops, often at its first step in the second functional, once it is predicted to gain under 4 meV more in the first or 8 meV in the second, and that gain is counted. One that runs out of steps may have up to 50 meV left. The size correction (after Kumagai and Oba) uses a static permittivity of 10.2 to 10.3 by axis.", "F₂ is taken as no richer than at 1000 K and 1 bar, and all else is at 0 K.", "Only the nearest neighbours are listed, so longer bonds may be left out.", "The remaining notes are on the crystal's structure and ground state.", "Without spin–orbit coupling, a narrow gap in r²SCAN+rVV10 of a compound of Sb, Te, Hg or Tl can be too wide as well as too narrow.", "With spin–orbit coupling a gap in r²SCAN+rVV10 is usually too narrow, so it needn't be nearer the real one than the gap without."], "values": {"host_band_gap_eV": 1.38, "stable_charges": [1, -1], "transition_levels": [{"charges": "+1/-1", "above_valence_band_eV": 1.1, "below_conduction_band_eV": 0.28}], "formation_energy_with_fermi_level_at_valence_band_top_eV": {"+1": 0.15, "0": 1.48, "-1": 2.35}, "formation_energy_with_fermi_level_in_mid_gap_eV": 0.84, "growth_for_these_energies": {"favours_the_defect": "most", "chemical_potentials_from_elements_at_0_K_eV": {"F": -3.79, "Te": -1.03}, "in_equilibrium_with": ["the phases into which the crystal would decompose, in its place", "elemental Cd", "solid CdTe from the Materials Project", "solid CdF₂ from the Materials Project"]}, "capture_of_a_carrier": {"charge_before": -1, "captures": "hole", "zero_phonon_line_eV": 0.87, "relaxation_energy_eV": 0.46, "mean_phonon_energy_meV": 15, "huang_rhys_factor": 30.3, "classical_barrier_to_nonradiative_capture_eV": 0.09, "emission_peak_if_radiative_eV": 0.41, "emission_width_at_300_K_eV": 0.37}}, "structure": {"cell": {"a": 6.262, "c": 12.422}, "sites": [["Cd", "8i", 0.2426, 0.2426, 0.3871], ["Te", "4d", 0, 0.5, 0.25], ["Se", "2a", 0, 0, 0], ["S", "2b", 0, 0, 0.5]], "relaxed_in": "r²SCAN+rVV10", "starting_structure": "a calculated one from the Alexandria database"}, "ground_state": {"method": "r²SCAN+rVV10", "program": "our DFT code", "energy_above_hull_meV_per_atom": 26, "magnetic_order": "none"}, "notes_on_the_results": {"notes": ["Aligned by the mean electrostatic potential, HSE06's valence-band top lies 0.25 eV below r²SCAN+rVV10's, and its conduction-band bottom 0.22 eV above r²SCAN+rVV10's, whose gap is 0.92 eV with the supercell's settings. These values leave out spin–orbit coupling, which narrows the ground state's gap by 0.21 eV. Unless it is said below, a deep level stays put while those edges move, so its depth changes by that edge's shift.", "The level (+1/−1) takes more than one electron at once (negative U), and there the charge 0 lies 0.23 eV higher.", "At a charge of +1, it has 2 Cd at 2.19 Å, where Te had 4 Cd at 2.79 Å (of which 2 Cd are now 3.79 to 3.93 Å away), and lies 0.9 Å off the site. At a charge of −1, it has 2 Cd at 2.19 Å, where Te had 4 Cd at 2.79 Å (of which 2 Cd are now 3.23 Å away), and lies 1.3 Å off the site, and 2 Cd atoms have moved 0.8 to 0.9 Å towards the defect's site.", "These energies put the crystal 26 meV per atom above its competing phases of other formulas, which is within the functional's error, so it is taken as level with them, which narrows the chemical potentials' range or fixes them.", "At a charge of −1 the defect can capture a hole from the valence-band top, which frees 0.87 eV. The atoms then move, by 6.2 amu^½ Å in mass-weighted distance, and give 0.46 eV to phonons, so the emission peaks at 0.41 eV. Of that relaxation, 0.07 eV is the correction for the cell's size, mostly for the ions' polarisation beyond it. The motion and its forces are only those within the cell. By the forces that set off that motion, the phonons' mean energy is 15 meV, and so the Huang–Rhys factor is 30. That makes the band 0.20 eV wide at half its height in the cold, and 0.37 eV at 300 K. The two states' parabolas cross 0.09 eV up, which is the classical barrier to capture without light. Any error in HSE06's gap passes into these energies. This capture is at the level (0/−1), 0.87 eV above the valence-band top and 0.51 eV below the conduction-band bottom. That isn't among the levels above, since the state at a charge of 0 misses being stable by 0.23 eV where it comes nearest. In that state, with one unpaired electron and 61% of the atoms' spin on two Cd and two Se, it has 2 Cd at 2.23 Å, where Te had 4 Cd at 2.79 Å (of which 2 Cd are now 3.08 to 3.14 Å away), and lies 0.9 Å off the site. Stiff modes rule the phonons' mean energy, so the Huang–Rhys factor is a lower bound. In our tests in GaN, this method's emission peaks were 0.15 to 0.9 eV too low."]}, "run_times": {"this_property": ["Our DFT code, r²SCAN single point, 2 runs (8 atoms): 8 s (36 k-points) and 11 s (147 k-points) on 4 vCPUs (Intel Xeon).", "Our DFT code, r²SCAN single point with band energies, 3 runs (8 atoms): from 9 s (5×5×5 k-mesh, bands at 3 k-points) to 32 s (5×5×5 k-mesh, bands at 61 k-points) on 4 vCPUs (Intel Xeon), summing to 52 s.", "Our DFT code, HSE06 single point with band energies (8 atoms, 75 k-points, bands at 1 k-point): 85 s on 16 vCPUs (Intel Xeon).", "Our DFT code, r²SCAN DFPT Γ-point phonons, permittivity and Born charges with their ground state (8 atoms, 5×5×5 k-mesh, 9×9×9 k-mesh for the density and further k-points of its own for the field's response): 3.0 min on 4 vCPUs (Intel Xeon 6975P-C).", "pydefect, finite-size charge corrections, 9 runs: 2 to 3 s each on 4 vCPUs, summing to 20 s.", "Its runs, timed or not, include those on the perfect crystal, and any on an element, but not those behind its hull of competing phases."]}}